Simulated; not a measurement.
{"material": "amorphous Co₆₅Nb₂₀Fe₁₅", "nominal_atomic_percent": {"Co": 65.0, "Fe": 15.0, "Nb": 20.0}, "how_its_cells_were_made": "The learned potential PET-OMat-S 1.0 cooled 4 melts of about 100 atoms (starting temperature 1800 to 1900 K) at 14 to 45 K/ps, with its pressure corrected to DFT's, to 45% of their starting temperature, and then to 300 K in a few ps. VASP, in r²SCAN at one k-point, with collinear spin from a ferromagnetic start, then relaxed each glass's atoms and volume at 0 K. So fast a quench leaves more disorder than a real glass has, and the composition may really crystallise or unmix.", "cell": "Number 2 of 4. One cell's values scatter about the glass's.", "atoms_in_the_cell": {"Co": 66, "Fe": 15, "Nb": 20}, "structure": {"method": "A learned potential's quench, relaxed in r²SCAN by VASP.", "cubic_cell_side_angstrom": 10.784, "positions_angstrom": {"Co": [[5.79, 5.24, 8.41], [10.2, 0.17, 8.04], [2.33, 1.62, 4.91], [9.1, 2.32, 8.45], [0.1, 6.27, 7.93], [4.91, 4.96, 4.38], [0.26, 7.54, 5.6], [5.81, 2.91, 3.66], [2.15, 9.68, 0.14], [2.73, 3.93, 4.48], [1.64, 10.1, 8.61], [9.24, 7.17, 9.18], [6.97, 9.14, 2.55], [8.96, 2.49, 10.73], [2.97, 1.07, 7.14], [3.41, 8.54, 9.04], [7.06, 7.42, 8.24], [2.72, 4.07, 0.19], [4.76, 5.18, 10.69], [10.76, 8.63, 7.8], [8.64, 0.21, 9.8], [0.49, 3.25, 0.28], [5.37, 0.9, 7.41], [8.45, 7.83, 4.4], [2.34, 10.39, 3.24], [5.45, 7.31, 1.33], [7.36, 6.08, 10.5], [9.74, 4.75, 9.85], [3.09, 7.2, 0.24], [7.27, 2.59, 1.73], [5.65, 0.65, 1.45], [4.04, 4.8, 6.67], [4.07, 1.4, 3.12], [8.65, 3.25, 6.15], [1.7, 2.12, 2.76], [1.48, 5.35, 6.45], [7.02, 6.44, 5.94], [4.44, 2.62, 5.78], [1.84, 7.96, 3.92], [8.92, 7.47, 6.74], [1.27, 5.72, 4.25], [7.67, 0.48, 7.53], [1.0, 8.14, 1.58], [9.29, 8.79, 2.01], [3.79, 8.75, 4.96], [7.76, 6.87, 2.11], [1.15, 7.55, 9.64], [9.07, 1.07, 5.8], [6.73, 2.81, 7.86], [8.5, 2.16, 3.72], [8.43, 9.26, 8.24], [5.85, 9.52, 8.62], [9.66, 6.91, 0.56], [1.09, 4.32, 2.35], [6.59, 0.66, 3.56], [8.57, 10.33, 4.01], [3.32, 8.48, 2.23], [3.73, 3.58, 2.35], [1.27, 4.4, 9.06], [9.8, 5.56, 5.62], [5.03, 2.76, 0.59], [10.75, 0.92, 10.62], [0.47, 10.63, 1.85], [6.29, 4.25, 6.13], [9.61, 9.62, 6.0], [4.41, 0.32, 5.19]], "Fe": [[3.21, 6.46, 5.23], [5.28, 7.27, 9.72], [2.27, 3.28, 6.84], [10.58, 3.82, 7.39], [6.72, 1.79, 5.59], [0.94, 5.78, 0.49], [2.16, 7.84, 7.1], [0.02, 0.76, 4.11], [4.85, 9.88, 3.15], [3.96, 9.75, 7.12], [10.25, 2.15, 2.08], [10.68, 9.17, 3.77], [0.44, 1.59, 6.55], [3.81, 0.28, 9.24], [6.99, 3.77, 10.12]], "Nb": [[2.83, 1.32, 0.74], [8.25, 5.06, 7.88], [3.08, 5.88, 8.72], [8.47, 0.31, 1.51], [9.08, 4.5, 1.5], [10.19, 6.52, 3.08], [10.77, 3.45, 4.54], [4.28, 3.08, 8.88], [6.1, 4.9, 1.92], [4.75, 9.52, 0.34], [6.47, 1.1, 9.92], [1.53, 10.02, 5.82], [5.74, 7.27, 3.85], [10.33, 9.29, 10.4], [4.95, 7.32, 6.92], [6.62, 9.52, 5.76], [7.47, 8.72, 10.73], [7.86, 4.74, 4.14], [3.18, 5.98, 2.42], [1.44, 1.92, 9.02]]}}, "density": {"method": "The volume that VASP's r²SCAN gave after the learned potential's quench.", "known_error": "Against 31 measured amorphous metals it was 3% high on average, and its root-mean-square error in a change was 9%.", "g_per_cm3": 8.72}}